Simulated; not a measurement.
{"formula": "Sc6BiAs2Te3", "space_group": "C2/m", "property": "electric field gradients and quadrupole couplings", "method": {"name": "r²SCAN", "program": "dft", "known_error": "In our tests on 74 crystals, 83 quadrupole couplings of various elements lay typically 10% from the measured ones, and within 25% four times in five, though small ones can be far off."}, "notes": ["The gradients are for atoms at rest. Vzz is the tensor's principal value of largest size. A coupling is the size of eQVzz/h, for the isotope's tabulated quadrupole moment Q (Stone, IAEA, INDC(NDS)-0833, 2021, and for Bi arXiv:2503.19488). A site's number counts its element's sites in the structure's order. The gradients are calculated with harder PAW data than usual, which can change the gradients at elements other than Bi by about a tenth.", "Spin–orbit coupling is left out, which can move the gradients at and beside Bi and Te. In our tests it moved some heavy elements' by next to nothing, and Bi's in Bi₂Se₃ by over half."], "structure": {"cell": {"a": 17.888, "b": 4.05, "c": 8.23, "beta": 103.81}, "sites": [["Sc", "4i", 0.1715, 0, 0.1208], ["Sc", "4i", 0.1769, 0, 0.5667], ["Sc", "4i", 0.4851, 0, 0.7418], ["Bi", "2a", 0, 0, 0], ["As", "4i", 0.3313, 0, 0.6612], ["Te", "2c", 0, 0, 0.5], ["Te", "4i", 0.3379, 0, 0.165]], "relaxed_in": "r²SCAN", "starting_structure": "a calculated one from the Alexandria database"}, "values": {"sites": {"Sc1": {"Vzz_1e21_V_per_m2": -0.25, "asymmetry": 0.71, "isotope": "45Sc", "quadrupole_coupling_size_MHz": 1.33, "highest_NQR_line_MHz": 0.27}, "Sc2": {"Vzz_1e21_V_per_m2": -0.36, "asymmetry": 0.68, "isotope": "45Sc", "quadrupole_coupling_size_MHz": 1.9, "highest_NQR_line_MHz": 0.388}, "Sc3": {"Vzz_1e21_V_per_m2": 0.25, "asymmetry": 0.77, "isotope": "45Sc", "quadrupole_coupling_size_MHz": 1.3, "highest_NQR_line_MHz": 0.262}, "Bi": {"Vzz_1e21_V_per_m2": 7.24, "asymmetry": 0.08, "Vzz_axis": "along a", "isotope": "209Bi", "quadrupole_coupling_size_MHz": 73.8, "highest_NQR_line_MHz": 12.3}, "As": {"Vzz_1e21_V_per_m2": -1.44, "asymmetry": 0.03, "isotope": "75As", "quadrupole_coupling_size_MHz": 10.8, "highest_NQR_line_MHz": 5.4}, "Te1": {"Vzz_1e21_V_per_m2": 4.93, "asymmetry": 0.31}, "Te2": {"Vzz_1e21_V_per_m2": 3.7, "asymmetry": 0.18}}}, "ground_state": {"method": "r²SCAN", "program": "dft", "energy_above_hull_meV_per_atom": 47, "magnetic_order": "none"}, "notes_on_the_results": {"notes": ["By Löwdin's projections, Bi's p orbital along the axis of Vzz holds 1.36 electrons, and the two across it 1.35 each on average. These counts move charge from anions to cations, so they compare only between sites with like neighbours, and to about 0.03 electron. In our tests an imbalance of under 0.2 electron followed the gradient poorly.", "At Sc1, Sc2, Sc3, As, Te1 and Te2, a coarser mesh of k-points may change the gradient by up to a quarter, or by 0.04 × 10²¹ V/m² where it is small."]}, "run_times": {"this_property": ["r²SCAN single point with electric field gradients, 2 runs (12 atoms, 800 eV cutoff): 35 s (288 k-points) and 78 s (756 k-points) on 16 vCPUs (AMD EPYC).", "r²SCAN single point (12 atoms, 288 k-points): 19 s on 16 vCPUs (AMD EPYC).", "Together these used 35 vCPU-minutes."]}}